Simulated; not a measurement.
{"formula": "CoAsS", "space_group": "Pmn2_1", "property": "point defect", "of": {"defect": "P on S's site"}, "method": {"name": "HSE06 supercell at one k-point, with the atoms held where r²SCAN left them after a search in PBEsol, and corrected for its size", "program": "VASP 6.6.1, with our DFT code for the band gap and the permittivities, and pydefect 0.10.1 for the correction", "known_error": "Only two deep acceptors' levels were checked, which were 0.06 and 0.13 eV deeper than measured; those tests had no host whose gap r²SCAN closes."}, "notes": ["This method can miss carriers that trap themselves on low-spin Co in its oxides, so it may miss one on Co here, and a shallow level may in truth be deep.", "Only the nearest neighbours are listed, so longer bonds may be left out.", "A shallow level's depth isn't the hybrid's own, since the model takes its mass and permittivity from the study in r²SCAN. HSE06 may make the gap of a non-magnetic compound of Co far too wide, as it does pyrite's by over 1 eV, so levels may lie nearer one edge or both than is given."], "caution": "Some of these results are doubtful; see the notes after them.", "structure": {"cell": {"a": 3.467, "b": 4.585, "c": 5.546}, "sites": [["Co", "2a", 0, 0.2388, 0], ["As", "2a", 0, 0.4585, 0.3758], ["S", "2a", 0, 0.0512, 0.6258]], "relaxed_in": "r²SCAN", "starting_structure": "a measured one from the Crystallography Open Database"}, "values": {"host_band_gap_eV": 0.82, "stable_charges": [0, -1], "transition_levels": [{"charges": "0/-1", "above_valence_band_eV": 0.01, "below_conduction_band_eV": 0.8, "kind": "shallow acceptor"}]}, "ground_state": {"method": "r²SCAN", "program": "our DFT code", "energy_above_hull_meV_per_atom": 0, "magnetic_order": "none"}, "notes_on_the_results": {"notes": ["Charges from +1 to −1 were calculated, in a supercell of 60 atoms whose images lie 10.0 Å apart. There, at one mean-value k-point, away from Γ, VASP relaxed eight defect structures with PBEsol, and then, with r²SCAN, the best at each charge that the defect held. A relaxation stops, often at its first step in the second functional, once it is predicted to gain under 4 meV more in the first or 8 meV in the second, and that gain is counted. One that runs out of steps may have up to 50 meV left. The size correction (after Kumagai and Oba) uses a static permittivity of 20 to 23 by axis. That permittivity may not be converged.", "VASP then ran HSE06 on two of the defect's structures and on the perfect cell, with the atoms held. Those are the states that were stable in r²SCAN or might become so, and the hybrid hasn't tested any other charge. The valence-band top is the perfect cell's highest level, moved by r²SCAN's step from its k-point to the true top, and the gap of 0.8 eV is HSE06's by our DFT code.", "As the Fermi level rises through the gap, the defect's charge goes from 0 to −1. (0/−1) is shallow: no deeper state of its hole was found, and a hydrogen-like model with a calculated band mass of 0.5 free-electron masses binds it by roughly 0.014 eV. No positive state was found to be stable in the gap.", "Counting from the valence-band top, the study from r²SCAN's energies, in the same gap, has (0/−1) shallow, about 0.014 eV from the valence-band top by a hydrogen-like model.", "At a charge of −1, it has 3 Co at 2.25 to 2.28 Å and 1 As at 2.31 Å, where S had 3 Co at 2.25 to 2.29 Å and 1 As at 2.33 Å.", "In HSE06 some of the charge is in a band at a charge of 0, so that state is left out.", "These further numbers aren't settled. A state at a charge of 0 isn't counted, since some of the charge is in a band. If it is counted, then by HSE06's own states, at 0 and −1, (0/−1) lies 0.07 eV inside the valence band. The energy of so spread a hole depends on the cell. At its one k-point, the perfect crystal's highest filled level lies 0.57 eV below the valence-band top, and the hole gains up to 0.15 eV by exchange with itself.", "In r²SCAN the crystal's bands meet or nearly do, so its step to the valence-band top is rough.", "The remaining notes are on the crystal's structure and ground state.", "The crystal's relaxation began in space group P2_1 with 6 atoms in the primitive cell, and ended within 0.03 Å of the higher symmetry of space group Pmn2_1.", "In r²SCAN, a gap as narrow as this crystal's is often half the real one, or less."]}, "run_times": {"this_property": ["Our DFT code, r²SCAN single point (6 atoms, 96 k-points): 7 s on 4 vCPUs (AMD EPYC).", "Our DFT code, HSE06 single point with band energies (6 atoms, 192 k-points, bands at 5 k-points): 79 s on 16 vCPUs (AMD EPYC).", "Our DFT code, HSE06 single point (6 atoms, 192 k-points): 46 s on 16 vCPUs (AMD EPYC).", "Our DFT code, r²SCAN single point with band energies (6 atoms, 250 k-points, bands at 4 k-points): 9 s on 4 vCPUs (AMD EPYC).", "Our DFT code, r²SCAN DFPT Γ-point phonons, permittivity and Born charges with their ground state (6 atoms, 240 k-points, further k-points of its own for the field's response): 31 s on 16 vCPUs (AMD EPYC).", "pydefect, finite-size charge corrections, 8 runs: 2 to 3 s each on 4 vCPUs (AMD EPYC), summing to 17 s.", "Its runs, timed or not, include those on the perfect crystal, and the semilocal search for the defect's structures."]}}